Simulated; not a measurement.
{"formula": "MnPd2Ag", "space_group": "P4/mmm", "property": "orbital make-up of the electronic states", "method": {"name": "r²SCAN, with Löwdin's projections of the states", "program": "our DFT code", "known_error": "In our tests on 61 crystals, our DFT code and VASP agreed within 0.05 eV on a centre and 1 point on a share nine times in ten, but another choice of orbitals often changes a share by 10 to 60% of itself, and typically moves a centre by 0.1 eV, or by 0.3 for an early metal's d and 0.7 for a metal's p."}, "notes": ["Our DFT code projects the states on free atoms' orbitals, made orthogonal by Löwdin's method, and our own script averages over energy, so counts and shares are approximate.", "A shell's centre is the mean energy of the middle 80% of its filled states, over all its element's atoms, and its marks are the means around their 10% and 90% points. Its count includes its share of the bonds, so a formally empty shell has one too.", "Energies are from the Fermi level, and states are counted down to −12 eV. A shell may have gaps between its marks, so its centre is a mean and needn't be a level. Weight in a distant band can pull a mark far out, and the centre too.", "Densities of states are of both spins, and are converged to about 5%, except beside narrow peaks and in dips. Those at the Fermi level are averaged over about 0.1 eV, so beside a steep edge they take in its tail.", "The remaining notes are on the crystal's structure and ground state.", "r²SCAN can give a metal moments that are too large, or that the real one lacks, and can choose the wrong order."], "caution": "Some of these results are doubtful; see the notes after them.", "values": {"filled_shells": {"Mn 3d": {"electrons_per_atom": 5.4, "centre_eV": -3.09, "lower_mark_eV": -4.7, "upper_mark_eV": -1.4}, "Pd 4d": {"electrons_per_atom": 9.5, "centre_eV": -2.49, "lower_mark_eV": -4.7, "upper_mark_eV": -1.0}, "Ag 4d": {"electrons_per_atom": 9.8, "centre_eV": -4.65, "lower_mark_eV": -5.5, "upper_mark_eV": -2.3}}, "states_at_the_fermi_level_per_eV_per_atom": 0.27, "mean_states_per_eV_per_atom_in_ranges_from_the_fermi_level": {"−1.5 to 0 eV": 1.01, "−0.3 to 0 eV": 0.33, "0 to 0.3 eV": 0.24, "0 to 1.5 eV": 0.23}, "shares_at_the_fermi_level_percent": {"Pd 4d": 27, "Mn 3d": 15, "Ag 4d": 4, "the rest": 54}, "states_at_the_fermi_level_per_eV_per_atom_of_its_element": {"Mn 3d": 0.16, "Pd 4d": 0.14, "Ag 4d": 0.038}}, "structure": {"cell": {"a": 4.087, "c": 3.702}, "sites": [["Mn", "1a", 0, 0, 0], ["Pd", "2e", 0, 0.5, 0.5], ["Ag", "1c", 0.5, 0.5, 0]], "relaxed_in": "r²SCAN", "starting_structure": "a calculated one from the Alexandria database"}, "ground_state": {"method": "r²SCAN", "program": "our DFT code", "energy_above_hull_meV_per_atom": 35, "magnetic_order": "ferromagnetic"}, "notes_on_the_results": {"notes": ["Within 1.5 eV of the Fermi level the density of states, per eV and atom and averaged over about 0.1 eV, is highest (1.75) at the lower end of that range. Within 1.5 eV of the Fermi level it is lowest (0.16) at +0.90 eV.", "The rest of the states lies in shells that aren't named, such as most elements' outer s, or in no orbital, as between the atoms. At the Fermi level it is so large that the named shells are a poor description. Most metals' empty p shells aren't projected on, so their neighbours' counts and shares take in part of that weight."]}, "run_times": {"this_property": ["Our DFT code, r²SCAN single point with density of states (4 atoms, 810 k-points, 4,608-point k-mesh for the density of states, spin-polarised): 58 s on 4 vCPUs (AMD EPYC)."]}}